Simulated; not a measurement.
{"formula": "BiTe2", "space_group": "C2/m", "property": "infrared spectrum", "method": {"name": "r²SCAN+rVV10, from the harmonic vibrations at Γ and the Born charges, with the response to a field in r²SCAN", "program": "dft", "known_error": "In our tests of r²SCAN on 200 measured infrared and Raman lines of 41 crystals, half of the frequencies were within 1.6% and nine in ten within 7%, soft ones worst, but no intensity was compared with a measurement."}, "notes": ["By symmetry, the optical modes are 12Ag + 6Bg, seen in Raman spectra alone; and 5Au + 10Bu, seen in infrared spectra alone.", "Only a few kinds of bond are examined in naming a mode's motion, so it may also stretch others.", "The lines are at their harmonic, transverse frequencies. Stability away from Γ wasn't calculated. Intensities are areas, averaged over directions and for a mole of the formula as it's written. A relative one has the largest as 100, and is null where symmetry forbids the line. Brackets give the direction of the field that is absorbed. Only the main shares of the kinetic energy are given.", "The remaining notes are on the crystal's structure and ground state.", "Without spin–orbit coupling, the gap in r²SCAN+rVV10 of a compound of Pb, Bi or Po can be far wider than the real one, as it is in PbTe and Bi₂Te₃.", "With spin–orbit coupling a gap in r²SCAN+rVV10 is usually too narrow, so it needn't be nearer the real one than the gap without."], "caution": "Some of these results are doubtful; see the notes after them.", "values": {"infrared_active_lines": 15, "strongest_line_cm-1": 50, "its_intensity_km_per_mol": 353, "total_intensity_km_per_mol": 835, "highest_polar_longitudinal_frequency_cm-1": 149, "lines": [{"frequency_cm-1": 16, "symmetry": "Au (∥ b)", "relative_intensity": 0, "raman_active": false, "kinetic_energy": "Bi 51%, Te 49%"}, {"frequency_cm-1": 20, "symmetry": "Bu (⊥ b)", "relative_intensity": 0, "raman_active": false, "kinetic_energy": "Te 60%, Bi 40%"}, {"frequency_cm-1": 25, "symmetry": "Bg", "relative_intensity": null, "raman_active": true, "kinetic_energy": "Te 51%, Bi 49%"}, {"frequency_cm-1": 29, "symmetry": "Bg", "relative_intensity": null, "raman_active": true, "kinetic_energy": "Bi 61%, Te 39%"}, {"frequency_cm-1": 39, "symmetry": "Ag", "relative_intensity": null, "raman_active": true, "kinetic_energy": "Bi 58%, Te 42%"}, {"frequency_cm-1": 43, "symmetry": "Bu (⊥ b)", "relative_intensity": 4, "raman_active": false, "kinetic_energy": "Bi 59%, Te 41%"}, {"frequency_cm-1": 43, "symmetry": "Ag", "relative_intensity": null, "raman_active": true, "kinetic_energy": "Bi 63%, Te 37%"}, {"frequency_cm-1": 50, "symmetry": "Au (∥ b)", "relative_intensity": 100, "raman_active": false, "kinetic_energy": "Bi 55%, Te 45%", "motion": "stretches Bi–Te"}, {"frequency_cm-1": 53, "symmetry": "Bu (⊥ b)", "relative_intensity": 0, "raman_active": false, "kinetic_energy": "Te 90%"}, {"frequency_cm-1": 63, "symmetry": "Au (∥ b)", "relative_intensity": 38, "raman_active": false, "kinetic_energy": "Te 54%, Bi 46%", "motion": "stretches Bi–Te"}, {"frequency_cm-1": 63, "symmetry": "Bu (⊥ b)", "relative_intensity": 0, "raman_active": false, "kinetic_energy": "Te 70%, Bi 30%"}, {"frequency_cm-1": 64, "symmetry": "Bg", "relative_intensity": null, "raman_active": true, "kinetic_energy": "Bi 53%, Te 47%", "motion": "stretches Bi–Te"}, {"frequency_cm-1": 66, "symmetry": "Ag", "relative_intensity": null, "raman_active": true, "kinetic_energy": "Bi 69%, Te 31%"}, {"frequency_cm-1": 77, "symmetry": "Ag", "relative_intensity": null, "raman_active": true, "kinetic_energy": "Bi 61%, Te 39%"}, {"frequency_cm-1": 78, "symmetry": "Bg", "relative_intensity": null, "raman_active": true, "kinetic_energy": "Te 66%, Bi 34%", "motion": "stretches Bi–Te"}, {"frequency_cm-1": 85, "symmetry": "Au (∥ b)", "relative_intensity": 2, "raman_active": false, "kinetic_energy": "Te 99%"}, {"frequency_cm-1": 90, "symmetry": "Au (∥ b)", "relative_intensity": 0, "raman_active": false, "kinetic_energy": "Te 99%"}, {"frequency_cm-1": 94, "symmetry": "Bu (⊥ b)", "relative_intensity": 25, "raman_active": false, "kinetic_energy": "Te 79%, Bi 21%", "motion": "stretches Bi–Te"}, {"frequency_cm-1": 95, "symmetry": "Bg", "relative_intensity": null, "raman_active": true, "kinetic_energy": "Te 99%"}, {"frequency_cm-1": 99, "symmetry": "Bg", "relative_intensity": null, "raman_active": true, "kinetic_energy": "Te 98%"}, {"frequency_cm-1": 103, "symmetry": "Bu (⊥ b)", "relative_intensity": 0, "raman_active": false, "kinetic_energy": "Te 99%"}, {"frequency_cm-1": 105, "symmetry": "Ag", "relative_intensity": null, "raman_active": true, "kinetic_energy": "Te 71%, Bi 29%", "motion": "stretches Bi–Te"}, {"frequency_cm-1": 106, "symmetry": "Bu (⊥ b)", "relative_intensity": 42, "raman_active": false, "kinetic_energy": "Te 59%, Bi 41%", "motion": "stretches Bi–Te"}, {"frequency_cm-1": 108, "symmetry": "Bu (⊥ b)", "relative_intensity": 15, "raman_active": false, "kinetic_energy": "Te 65%, Bi 35%", "motion": "stretches Bi–Te"}, {"frequency_cm-1": 110, "symmetry": "Ag", "relative_intensity": null, "raman_active": true, "kinetic_energy": "Te 96%"}, {"frequency_cm-1": 112, "symmetry": "Ag", "relative_intensity": null, "raman_active": true, "kinetic_energy": "Te 87%", "motion": "stretches Bi–Te"}, {"frequency_cm-1": 113, "symmetry": "Ag", "relative_intensity": null, "raman_active": true, "kinetic_energy": "Te 57%, Bi 43%", "motion": "stretches Bi–Te"}, {"frequency_cm-1": 142, "symmetry": "Ag", "relative_intensity": null, "raman_active": true, "kinetic_energy": "Te 71%, Bi 29%", "motion": "stretches Bi–Te"}, {"frequency_cm-1": 142, "symmetry": "Bu (⊥ b)", "relative_intensity": 8, "raman_active": false, "kinetic_energy": "Te 63%, Bi 37%", "motion": "stretches Bi–Te"}, {"frequency_cm-1": 147, "symmetry": "Ag", "relative_intensity": null, "raman_active": true, "kinetic_energy": "Te 69%, Bi 31%", "motion": "stretches Bi–Te"}, {"frequency_cm-1": 149, "symmetry": "Bu (⊥ b)", "relative_intensity": 0, "raman_active": false, "kinetic_energy": "Te 65%, Bi 35%", "motion": "stretches Bi–Te"}, {"frequency_cm-1": 171, "symmetry": "Ag", "relative_intensity": null, "raman_active": true, "kinetic_energy": "Te 100%", "motion": "stretches Te–Te"}, {"frequency_cm-1": 176, "symmetry": "Ag", "relative_intensity": null, "raman_active": true, "kinetic_energy": "Te 100%", "motion": "stretches Te–Te"}]}, "structure": {"cell": {"a": 18.362, "b": 4.422, "c": 13.193, "beta": 128.14}, "sites": [["Bi", "4i", 0.1164, 0, 0.4045], ["Bi", "4i", 0.1969, 0, 0.0854], ["Te", "4i", 0.1542, 0, 0.8325], ["Te", "4i", 0.2954, 0, 0.6616], ["Te", "4i", 0.4082, 0, 0.4494], ["Te", "4i", 0.4624, 0, 0.0645]], "relaxed_in": "r²SCAN+rVV10", "starting_structure": "a guess, made by putting other elements into another crystal's structure, and relaxing or resizing it with learned potentials"}, "ground_state": {"method": "r²SCAN+rVV10", "program": "dft", "energy_above_hull_meV_per_atom": 47, "magnetic_order": "none"}, "notes_on_the_results": {"notes": ["The Born charges, as means over directions and each element's atoms, are 5.11 for Bi and −2.56 for Te. A line's dipole needn't follow from the mean Born charges, since their principal values run from 2.19 to 7.76 for Bi and from −5.02 to −0.05 for Te.", "The lowest vibration at Γ, at 16 cm⁻¹, is too near zero to tell whether the crystal would distort.", "Spin–orbit coupling closes the gap in r²SCAN+rVV10, so these values, which leave it out, may be far off.", "The remaining notes are on the crystal's structure and ground state.", "Learned potentials relaxed some other structures of this formula and put them higher, and DFT didn't calculate them, so one may still be lower."]}, "run_times": {"this_property": ["r²SCAN+rVV10 finite-difference Γ-point phonons with their ground state (12 atoms, 96 k-points): 3.4 min on 16 vCPUs (AMD EPYC).", "r²SCAN DFPT permittivity and Born charges with their ground state (12 atoms, 96 k-points, 384-point k-mesh for the density and further k-points of its own for the field's response): 6.2 min on 16 vCPUs (AMD EPYC).", "Together these used 2.6 vCPU-hours."]}}